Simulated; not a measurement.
{"fragment": "CO", "formula": "CO", "covered_by": "CO*, 4 in the cell, or 4.0 a nm²", "face": "Rh(111)", "about": "Part of a network of reactions for the thermal atomic layer deposition of Rh on itself. The slab was cut from the crystal at rev-vdW-DF2's lattice (a = 3.811 Å), and is 6.6 Å thick, with its lowest 50% of atoms held. In rev-vdW-DF2's tests of this slab with Cl, CO and an adatom, a finer k-mesh than the energies' moved an energy of adsorption by up to 0.01 eV (0.6%), a wider cell (where the site was the same) by 0.04 eV (2.1%), and more held layers by 0.06 eV (3.0%), where the percentages are of those energies' mean size. The clean slab has no moment in rev-vdW-DF2, but r²SCAN+rVV10 has a magnetic state that is 3 meV an atom lower, which isn't used.", "method": "Plane-wave PAW DFT in our DFT code. rev-vdW-DF2 made the structures and vibrations, from starts that learned potentials proposed, and r²SCAN+rVV10, optB88-vdW and RPBE are single points on those structures. optB88-vdW is close kin to rev-vdW-DF2, so their agreement shows little. RPBE has no dispersion, so it binds large fragments too weakly, to the slab and to each other. A star marks what is adsorbed. Energies are electronic, with no zero-point energy unless they say so. PET-MAD ran with D3 dispersion. The slab is Rh64, with its lowest 32 atoms held, in a cell of 1.01 nm² by 22.5 Å, with a dipole correction. Its k-mesh is 2×2 shifted for structures and 3×3 shifted for energies, which are extrapolated from a Gaussian smearing of 0.2 eV. Each energy had a search for lower electronic states. rev-vdW-DF2's also tested for a magnet, and the other methods have spin only where it found one. In a bond or a structure the slab's atoms are marked (s) and the layer's (l), and z is from the slab's highest atom under the layer alone. Atoms count as bonded within 1.22 times the sum of their covalent radii plus 0.1 Å, and hollows of different stacking aren't told apart. Wavenumbers are with the slab held still, so by the reduced mass the stretch of a bond to one of its atoms is too low, by up to about half where that atom is much the lighter. The layer is held still too, so the stretch of a heavy atom's bond to one of its light atoms can be several times too low. The layer's copies are spectators, and whatever the equation names is added to them. Every structure has that same count, which stay whole on the slab but are arranged anew, and its energy is taken against the layer alone, as its own search arranged it, which needn't be the lowest way. What is added can squeeze the spectators into the rest of a small cell, which can cost more than on a wide face at this coverage. Only a metal atom that is added, bare or in a complex, may bond to spectators, and not if one of its ligands is their like. Any other bond to one counts as another species, and so as another step. Whether such a layer would form, or last at a process's temperature, isn't tested here.", "the_layer_alone_in_rev-vdW-DF2": {"copies_by_their_bonds": {"C to 3 Rh": 4}}, "known_errors": ["Against 9 binding energies of H, O and small molecules on Ru, Rh and Ir, derived from measurements, the mean absolute error was 0.33 eV (29% of the mean size) in rev-vdW-DF2, 0.49 (43%) in r²SCAN+rVV10, 0.33 (29%) in optB88-vdW and 0.29 (25%) in RPBE. In rev-vdW-DF2, all of them were too strong. RPBE's error is mostly that of NH₃ and two alkanes, which it binds too weakly or not at all. In rev-vdW-DF2, 7 differences between them of over 0.2 eV (0.61 on average) were 25% off, and 100% had the right sign. So rev-vdW-DF2 missed our pass mark (0.2 eV and 25%, with differences under 50% off and 85% right in sign). Trends between faces are barely tested. No measured case had a halogen, a precursor or a large ligand, or was on Mo or a compound.", "That check is of clean faces. Among spectators only two values were checked, water's binding among O on Ru and CO's barrier to burning among O on Rh (with 0.44 of a layer, against the measured 0.5), and the mean absolute error was 0.18 eV (20% of the mean size) in rev-vdW-DF2, 0.33 (37%) in r²SCAN+rVV10, 0.18 (21%) in optB88-vdW and 0.27 (30%) in RPBE. These are too few for a pass.", "A lower arrangement may exist. A fragment that is no step's reactant has seldom had such a start.", "Of 161 random states and tops on covered faces, a search twice as long from another seed found one lower by over 0.1 eV for 29 (18%), by 1.12 eV at most, and only a higher one for 25. It found one for 1 of the 2 that had none.", "In 14 random cases with no spin in the narrower cells, VASP's r²SCAN+rVV10 gave the saddles' heights over their two ends within 0.008 eV of this program's on average (1.0% of their mean size), and 0.04 eV at worst."], "search": "The learned potential PET-MAD relaxed 56 starts, and then 32 changes to the lowest. Another learned potential relaxed the lowest again. DFT relaxed 5 of the proposed structures.", "reaction": "CO(g) → CO*", "its_energy_eV": {"covered": {"rev-vdW-DF2": -1.97, "r²SCAN+rVV10": -2.15, "optB88-vdW": -1.88, "RPBE": -1.39, "range": "0.76 eV, 41% of their mean size (0.27 eV without RPBE)", "signs": "agree"}, "clean": {"rev-vdW-DF2": -2.1, "r²SCAN+rVV10": -2.3, "optB88-vdW": -2.0, "RPBE": -1.58}}, "rise_from_the_clean_face_eV": {"rev-vdW-DF2": 0.14, "r²SCAN+rVV10": 0.16, "optB88-vdW": 0.12, "RPBE": 0.19, "range": "0.07 eV, 46% of their mean size (0.04 eV without RPBE)", "signs": "agree"}, "in_rev-vdW-DF2": {"bonded": "C to 3 Rh", "bonded_on_the_clean_face": "C to 3 Rh", "bonds_to_the_slab_Å": {"C1–Rh(s)": [2.11, 2.11, 2.13]}, "own_bonds_Å": {"C1–O2": 1.18}, "bader_charge_e": -0.24, "bader_charges_e": {"C1": 0.77, "O2": -1.02}, "work_function_eV": {"the_layer_alone": 6.57, "with_it": 6.74}, "wavenumbers_cm-1": "127 136 257 280 344 1800", "to_the_nearest_spectators_Å": ["C1–C(l) 3.15", "C1–C(l) 3.16", "C1–C(l) 4.11"], "structure_Å": "C1 0.00 0.00 1.48; O2 0.00 -0.12 2.65; Rh(s) 1.34 0.81 0.06; Rh(s) 0.00 -1.51 -0.02; Rh(s) -1.35 0.81 0.07; C(l) -2.72 1.59 1.41; C(l) 2.72 1.60 1.40; C(l) -2.70 -3.10 1.35"}, "run_times": ["a search for a fragment's layers with the learned potential PET-MAD (104 atoms): 1,546 s on 16 vCPUs (AMD EPYC).", "anneals by molecular dynamics, and relaxations with a learned potential, and not DFT (72 atoms): 79 s on one shared H100.", "relaxations with a learned potential, and not DFT, 2 runs (72 to 74 atoms): 1 to 2 s each on one shared H100.", "rev-vdW-DF2 relaxation of a slab in our DFT code, 9 runs (72 to 74 atoms): 38 to 240 s each on 16 vCPUs (AMD EPYC, Intel Xeon).", "rev-vdW-DF2 single point on a slab in our DFT code, with a search for lower electronic states, 5 runs (72 to 74 atoms): 38 to 1,069 s each on 16 vCPUs (AMD EPYC, Intel Xeon).", "a search for a fragment's poses with the learned potential PET-MAD (66 atoms): 106 s on 16 vCPUs (AMD EPYC).", "a search for a fragment's poses among spectators with the learned potential PET-MAD (74 atoms): 173 s on 16 vCPUs (AMD EPYC).", "r²SCAN+rVV10 single point on a slab in our DFT code, with a search for lower electronic states, 2 runs (72 to 74 atoms): 304 to 355 s each on 16 vCPUs (Intel Xeon).", "optB88-vdW single point on a slab in our DFT code, with a search for lower electronic states, 2 runs (72 to 74 atoms): 59 to 73 s each on 16 vCPUs (AMD EPYC, Intel Xeon).", "RPBE single point on a slab in our DFT code, with a search for lower electronic states, 2 runs (72 to 74 atoms): 61 to 69 s each on 16 vCPUs (Intel Xeon).", "rev-vdW-DF2 force constants of an adsorbate by finite differences in our DFT code (74 atoms): 165 s on 16 vCPUs (AMD EPYC)."]}